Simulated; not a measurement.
{"step": "CH3* → CH2* + H*", "covered_by": "CH3*, 10 in the cell, or 7.4 a nm²", "face": "Ru(10-15)", "about": "Part of a network of reactions for the thermal atomic layer deposition of Ru on itself. The slab was cut from the crystal at rev-vdW-DF2's lattice (a = 2.711, c = 4.276 Å), and is 7.2 Å thick, with its lowest 50% of atoms held. It has narrow (0001) terraces, between steps of both close-packed sorts. In rev-vdW-DF2's tests of this slab with Cl, CO and an adatom, a finer k-mesh than the energies' moved an energy of adsorption by up to 0.01 eV (0.6%), a wider cell (where the site was the same) by 0.01 eV (0.6%), and more held layers by 0.13 eV (7.0%), where the percentages are of those energies' mean size.", "method": "Plane-wave PAW DFT in our DFT code. rev-vdW-DF2 made the structures and vibrations, from starts that learned potentials proposed, and r²SCAN+rVV10, optB88-vdW and RPBE are single points on those structures. optB88-vdW is close kin to rev-vdW-DF2, so their agreement shows little. RPBE has no dispersion, so it binds large fragments too weakly, to the slab and to each other. A star marks what is adsorbed. Energies are electronic, with no zero-point energy unless they say so. PET-MAD ran with D3 dispersion. The slab is Ru80, with its lowest 40 atoms held, in a cell of 1.35 nm² by 22.5 Å, with a dipole correction. Its k-mesh is 2×2 shifted for structures and 3×3 for energies, which are extrapolated from a Gaussian smearing of 0.2 eV. Each energy had a search for lower electronic states. rev-vdW-DF2's also tested for a magnet, and the other methods have spin only where it found one. In a bond or a structure the slab's atoms are marked (s) and the layer's (l), and z is from the slab's highest atom under the layer alone. Atoms count as bonded within 1.22 times the sum of their covalent radii plus 0.1 Å, and hollows of different stacking aren't told apart. Wavenumbers are with the slab held still, so by the reduced mass the stretch of a bond to one of its atoms is too low, by up to about half where that atom is much the lighter. The layer is held still too, so the stretch of a heavy atom's bond to one of its light atoms can be several times too low. The layer's copies are spectators, and whatever the equation names is added to them. Every structure has that same count, which stay whole on the slab but are arranged anew, and its energy is taken against the layer alone, as its own search arranged it, which needn't be the lowest way. What is added can squeeze the spectators into the rest of a small cell, which can cost more than on a wide face at this coverage. Only a metal atom that is added, bare or in a complex, may bond to spectators, and not if one of its ligands is their like. Any other bond to one counts as another species, and so as another step. Whether such a layer would form, or last at a process's temperature, isn't tested here. Each reactant and product is at its lowest found, in a cell of its own with the whole layer.", "the_layer_alone_in_rev-vdW-DF2": {"copies_by_their_bonds": {"C to 2 Ru": 5, "C to 1 Ru": 2, "C to 3 Ru": 2, "C to 2 Ru; H to 1 Ru": 1}}, "search": "The learned potential PET-MAD began 18 scans and 40 guesses with the bonds half made, tried tops in 96 further arrangements of the spectators, and refined the lowest. DFT tried 3 of its lowest paths, and a lower one may exist. Moves between sites, of the spectators too, are taken to be faster than the step.", "known_errors": ["Against 15 barriers of small molecules on Ru, Rh, Ir and NiAl, derived from measurements (three are those of functionals that match molecular beams, one of them RPBE), the mean absolute error was 0.41 eV (46% of the mean size) in rev-vdW-DF2, 0.50 (55%) in r²SCAN+rVV10, 0.35 (39%) in optB88-vdW and 0.16 (18%) in RPBE. On average rev-vdW-DF2 put the 7 from the gas 0.56 eV (77%) too low, the 5 splittings on the surface 0.29 eV (31%) too low and the 3 recombinations 0.28 eV (22%) too high. In rev-vdW-DF2, 29 differences between them of over 0.2 eV (0.87 on average) were 58% off, and 86% had the right sign. So rev-vdW-DF2 missed our pass mark (0.2 eV and 25%, with differences under 50% off and 85% right in sign). RPBE met it. Trends between faces are barely tested. No measured case had a halogen, a precursor or a large ligand, or was on Mo or a silicide.", "That check is of clean faces. Among spectators only two values were checked, water's binding among O on Ru and CO's barrier to burning among O on Rh (with 0.44 of a layer, against the measured 0.5), and the mean absolute error was 0.18 eV (20% of the mean size) in rev-vdW-DF2, 0.33 (37%) in r²SCAN+rVV10, 0.18 (21%) in optB88-vdW and 0.27 (30%) in RPBE. These are too few for a pass.", "A lower arrangement may exist. A fragment that is no step's reactant has seldom had such a start.", "Of 161 random states and tops on covered faces, a search twice as long from another seed found one lower by over 0.1 eV for 29 (18%), by 1.12 eV at most, and only a higher one for 25. It found one for 1 of the 2 that had none.", "In 14 random cases with no spin in the narrower cells, VASP's r²SCAN+rVV10 gave the saddles' heights over their two ends within 0.008 eV of this program's on average (1.0% of their mean size), and 0.04 eV at worst."], "outcome": "The top is a saddle that was converged on DFT's forces, with a negative curvature along its mode. DFT relaxations from its two sides gave the structures before and after it. Those could stop at 0.05 eV/Å, so either may be a shelf and no true minimum.", "top_above_the_reactants_eV": {"covered": {"rev-vdW-DF2": 0.4, "r²SCAN+rVV10": 0.43, "optB88-vdW": 0.47, "RPBE": 0.48, "range": "0.08 eV, 18% of their mean size (0.07 eV without RPBE)"}, "clean": {"rev-vdW-DF2": 0.57, "r²SCAN+rVV10": 0.57, "optB88-vdW": 0.61, "RPBE": 0.63}}, "top_above_the_products_eV": {"covered": {"rev-vdW-DF2": 0.64, "r²SCAN+rVV10": 0.7, "optB88-vdW": 0.59, "RPBE": 0.61, "range": "0.11 eV, 17% of their mean size (0.11 eV without RPBE)"}, "clean": {"rev-vdW-DF2": 0.69, "r²SCAN+rVV10": 0.77, "optB88-vdW": 0.61, "RPBE": 0.57}}, "reaction_energy_eV": {"covered": {"rev-vdW-DF2": -0.23, "r²SCAN+rVV10": -0.27, "optB88-vdW": -0.11, "RPBE": -0.13, "range": "0.16 eV, 86% of their mean size (0.16 eV without RPBE)", "signs": "agree"}, "clean": {"rev-vdW-DF2": -0.12, "r²SCAN+rVV10": -0.19, "optB88-vdW": 0.0, "RPBE": 0.06}}, "rise_of_the_top_from_the_clean_face_eV": {"rev-vdW-DF2": 0.76, "r²SCAN+rVV10": 0.84, "optB88-vdW": 0.75, "RPBE": 1.12, "range": "0.37 eV, 43% of their mean size (0.09 eV without RPBE)", "signs": "agree"}, "rates": {"about": "By transition-state theory, at kT/h over the highest in free energy of the top and the two sides, with no tunnelling, diffusion or count of equivalent paths. Where two fragments meet, a constant is per site, and is to be multiplied by both coverages. The adsorbate's atoms vibrate harmonically on a rigid slab, with imaginary modes and those under 50 cm⁻¹ raised to that, which understates the entropy of what is loosely bound. They leave out the layer's own vibrations and the entropy of its arrangements.", "°C": [200, 300, 400], "forward": {"rev-vdW-DF2_zero_point_change_to_the_top_eV": -0.13, "rev-vdW-DF2_prefactor_over_the_top_at_300_°C_per_s": "7.0e+12", "log10_rate_constant_per_s": {"rev-vdW-DF2": [9.9, 10.4, 10.8], "r²SCAN+rVV10": [9.6, 10.2, 10.6], "optB88-vdW": [9.2, 9.8, 10.3], "RPBE": [9.1, 9.8, 10.3], "range": [0.8, 0.6, 0.5], "range_without_RPBE": [0.7, 0.6, 0.5]}}, "backward": {"rev-vdW-DF2_zero_point_change_to_the_top_eV": 0.02, "rev-vdW-DF2_prefactor_over_the_top_at_300_°C_per_s": "1.4e+13", "log10_rate_constant_per_s": {"rev-vdW-DF2": [6.1, 7.4, 8.3], "r²SCAN+rVV10": [5.4, 6.8, 7.8], "optB88-vdW": [6.6, 7.8, 8.7], "RPBE": [6.4, 7.6, 8.5], "range": [1.2, 1.0, 0.9], "range_without_RPBE": [1.2, 1.0, 0.9]}}}, "in_rev-vdW-DF2": {"apart": {"CH3*": "C to 2 Ru; H to 1 Ru", "CH2*": "C to 3 Ru; H to 1 Ru", "H*": "H to 3 Ru"}, "along_the_path": {"before": {"eV_against_the_top_on_the_structures_mesh": -0.4, "parting_C1–H3_Å": 1.14, "bonded": "C to 2 Ru; H to 1 Ru"}, "top": {"eV_against_the_top_on_the_structures_mesh": 0.0, "parting_C1–H3_Å": 1.51, "bonded": "C to 2 Ru; H to 1 Ru"}, "after": {"eV_against_the_top_on_the_structures_mesh": -0.39, "parting_C1–H3_Å": 2.34, "bonded": "C to 2 Ru; H to 2 Ru"}}, "at_the_top": {"bonds_to_the_slab_Å": {"C1–Ru(s)": [2.11, 2.15], "H3–Ru(s)": [1.73]}, "own_bonds_Å": {"C1–H2": 1.11, "C1–H4": 1.1}, "bader_charge_e": -0.37, "bader_charges_e": {"C1": -0.36, "H2": 0.01, "H3": -0.05, "H4": 0.03}, "work_function_eV": {"the_layer_alone": 4.05, "with_it": 4.07}, "wavenumbers_cm-1": "954i 209 337 523 548 586 868 961 1329 1632 2902 2987", "to_the_nearest_spectators_Å": ["H3–H(l) 1.99", "H4–H(l) 2.08", "H2–H(l) 2.30"], "structure_Å": "C1 0.00 0.00 1.13; H2 0.40 0.21 2.14; H3 -0.72 1.05 0.32; H4 -1.02 -0.41 1.24; Ru(s) 0.88 1.43 -0.22; Ru(s) 1.15 -1.26 -0.10; H(l) -2.15 1.97 1.36; H(l) -3.09 -0.42 1.13; H(l) 2.12 1.70 1.82"}}, "run_times": ["a search for a fragment's layers with the learned potential PET-MAD (176 atoms): 7,684 s on 16 vCPUs (AMD EPYC).", "anneals by molecular dynamics, and relaxations with a learned potential, and not DFT (120 atoms): 113 s on one shared H100.", "relaxations with a learned potential, and not DFT (120 atoms): 3 s on one shared H100.", "rev-vdW-DF2 relaxation of a slab in our DFT code, 4 runs (120 atoms): 121 to 242 s each on 16 vCPUs (AMD EPYC).", "rev-vdW-DF2 single point on a slab in our DFT code, with a search for lower electronic states, 4 runs (120 to 124 atoms): 38 to 971 s each on 16 vCPUs (AMD EPYC, Intel Xeon).", "a search for a fragment's poses with the learned potential PET-MAD (84 atoms): 162 s on 16 vCPUs (Intel Xeon).", "a search for a step's saddles with the learned potential PET-MAD, 2 runs (84 to 124 atoms): 857 to 1,759 s each on 16 vCPUs (AMD EPYC, Intel Xeon).", "a search for a fragment's poses among spectators with the learned potential PET-MAD (124 atoms): 706 s on 16 vCPUs (Intel Xeon).", "rev-vdW-DF2 search for a saddle and its ends in our DFT code, with the learned potential PET-MAD choosing the steps (124 atoms): 933 s on 16 vCPUs (AMD EPYC).", "r²SCAN+rVV10 single point on a slab in our DFT code, with a search for lower electronic states, 2 runs (120 to 124 atoms): 232 to 237 s each on 16 vCPUs (AMD EPYC).", "optB88-vdW single point on a slab in our DFT code, with a search for lower electronic states, 2 runs (120 to 124 atoms): 63 to 78 s each on 16 vCPUs (AMD EPYC).", "RPBE single point on a slab in our DFT code, with a search for lower electronic states, 2 runs (120 to 124 atoms): 95 to 138 s each on 16 vCPUs (Intel Xeon).", "rev-vdW-DF2 force constants of an adsorbate by finite differences in our DFT code (124 atoms): 725 s on 16 vCPUs (AMD EPYC)."]}